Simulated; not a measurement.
{"formula": "AuInSnS3", "space_group": "Cmcm", "property": "Seebeck coefficient against doping and temperature", "of": {"carriers": "holes"}, "method": {"name": "Boltzmann equation at a constant relaxation time, on r²SCAN's bands with spin–orbit coupling", "program": "The DFT code and BoltzTraP2 26.3.1", "known_error": "In our tests on 18 doped crystals with gaps under 1 eV in r²SCAN, it missed 76 measured coefficients by 24 μV/K in the median, and nine in ten by under 100. Our checks add no k-points between the lines that a note describes, so a value can occasionally be off by several times what they show, above all where many bands cross near an edge, as in a supercell."}, "notes": ["Each mass is that of one parabolic band with as many holes and the same conductivity or Seebeck coefficient. Those are of the holes alone, and count the undoped crystal's own among them.", "The values without an axis are for grains of all orientations side by side.", "While one sign of carrier conducts, the coefficient depends on how the relaxation time changes with energy, and not on its length. The second set of values has scattering in proportion to the density of states, which in doped crystals missed measurements by more, nearly always falling short, and sometimes had the wrong sign.", "Doping only moves the Fermi level in the static crystal's bands, which is crude at 10²¹ per cm³. Phonon drag and polarons are left out, and whether the crystal can be so doped or so heated isn't calculated."], "caution": "Some of these results are doubtful; see the notes after them.", "values": {"net_doping_per_cm3": [1e+18, 1e+19, 1e+20, 1e+21], "seebeck_coefficient_microvolt_per_K": {"300 K": [473, 279, 109, 30], "600 K": [561, 364, 177, 65], "900 K": [407, 417, 229, 96]}, "seebeck_coefficient_with_scattering_by_density_of_states_microvolt_per_K": {"300 K": [419, 226, null, -22], "600 K": [512, 316, 135, -12], "900 K": [454, 363, 174, 10]}, "seebeck_coefficient_by_axis_microvolt_per_K": {"a": {"300 K": [null, null, null, 43], "600 K": [null, null, null, 90], "900 K": [308, 446, 261, 128]}, "b": {"300 K": [477, 283, 112, 16], "600 K": [559, 362, 171, 38], "900 K": [486, 405, 213, 64]}, "c": {"300 K": [null, null, null, 44], "600 K": [548, 352, 172, 86], "900 K": [317, 420, 241, 117]}}, "conductivity_over_relaxation_time_1e18_per_ohm_m_s": {"300 K": [null, null, 5.3, 34], "600 K": [0.051, 0.51, 4.8, 33], "900 K": [0.063, 0.45, 4.3, 31]}, "conductivity_over_relaxation_time_by_axis_1e18_per_ohm_m_s": {"a": {"300 K": [null, null, null, 28], "600 K": [null, null, null, 28], "900 K": [0.044, 0.28, 2.8, 27]}, "b": {"300 K": [0.1, 1.0, 9.8, 48], "600 K": [0.093, 0.92, 8.7, 46], "900 K": [0.1, 0.79, 7.4, 42]}, "c": {"300 K": [null, null, 3.3, 26], "600 K": [0.033, 0.32, 2.8, 24], "900 K": [0.043, 0.28, 2.6, 23]}}, "undoped_seebeck_coefficient_microvolt_per_K": {"600 K": null, "900 K": -9}, "undoped_seebeck_coefficient_with_scattering_by_density_of_states_microvolt_per_K": {"600 K": 304, "900 K": 220}, "undoped_seebeck_coefficient_by_axis_microvolt_per_K": {"a": {"600 K": null, "900 K": null}, "b": {"600 K": 350, "900 K": 219}, "c": {"600 K": null, "900 K": -172}}, "undoped_conductivity_over_relaxation_time_1e18_per_ohm_m_s": {"600 K": 0.0013, "900 K": 0.043}, "undoped_conductivity_over_relaxation_time_by_axis_1e18_per_ohm_m_s": {"a": {"600 K": 0.0011, "900 K": 0.038}, "b": {"600 K": 0.0018, "900 K": 0.057}, "c": {"600 K": 0.0011, "900 K": 0.035}}, "undoped_carriers_of_each_sign_per_cm3": {"600 K": 1.3e+16, "900 K": 5e+17}, "fermi_level_below_the_valence_band_top_eV": {"300 K": [-0.08, -0.01, 0.08, 0.36], "600 K": [-0.21, -0.09, 0.05, 0.33], "900 K": [-0.36, -0.19, 0.0, 0.3]}, "conductivity_mass_in_electron_masses": {"300 K": [null, null, 0.53, 0.83], "600 K": [0.55, 0.55, 0.59, 0.86], "900 K": [0.62, 0.63, 0.66, 0.92]}, "seebeck_mass_in_electron_masses": {"300 K": [0.86, 0.86, 0.86, 1.0], "600 K": [0.85, 0.85, 0.84, 1.1], "900 K": [0.87, 0.88, 0.89, 1.1]}, "highest_power_factor_over_relaxation_time_1e10_W_per_m_K2_s": {"300 K": null, "600 K": 15, "900 K": 28}, "doping_at_that_power_factor_per_cm3": {"300 K": null, "600 K": 1e+20, "900 K": 1e+21}, "seebeck_coefficient_at_that_power_factor_microvolt_per_K": {"300 K": null, "600 K": 157, "900 K": 96}, "with_a_coefficient_of_at_least_100_microvolt_per_K": {"highest_power_factor_over_relaxation_time_1e10_W_per_m_K2_s": {"900 K": 28}, "doping_at_that_power_factor_per_cm3": {"900 K": 9e+20}, "seebeck_coefficient_at_that_power_factor_microvolt_per_K": {"900 K": 101}}, "gap_of_these_bands_eV": 0.91}, "structure": {"cell": {"a": 3.842, "b": 14.207, "c": 10.196}, "sites": [["Au", "4c", 0, 0.3435, 0.25], ["In", "4a", 0, 0, 0], ["Sn", "4c", 0, 0.6844, 0.25], ["S", "4c", 0, 0.0548, 0.25], ["S", "8f", 0, 0.3747, 0.0248]], "relaxed_in": "r²SCAN", "starting_structure": "a calculated one from the Open Quantum Materials Database"}, "ground_state": {"method": "r²SCAN", "program": "dft", "energy_above_hull_meV_per_atom": 23, "magnetic_order": "none"}, "notes_on_the_results": {"notes": ["The undoped crystal's own electrons and holes change the coefficient by 10 μV/K or more up to 10¹⁸ per cm³ at 900 K, and the second set's often at heavier doping and lower temperature too. Those values hang on the gap, and on giving electrons and holes the same relaxation time. r²SCAN usually makes a gap too narrow. HSE06 gives these bands a gap of 1.26 eV.", "The bands have a gap of 0.91 eV, against a gap of 0.96 eV without spin–orbit coupling.", "Within 0.3 eV of their top, the valence bands have maxima at a point near k = (0, 0, 0.31) (2 valleys). Here k is in the reciprocal axes of the conventional cell. Valleys with a barrier of under 15 meV between them count as one. Where two bands cross, the interpolation can make the crossing look like a valley.", "The sums count the calculated bands' states within 1.2 eV of the band edges, with BoltzTraP2's limit on the Fermi function's argument (fd._FD_XMAX) set to 60. For the second set, our script finds the mean squared velocity at each energy in bins of 0.005 meV, on up to eight randomly shifted k-meshes.", "BoltzTraP2 interpolated the bands from 927 k-points that symmetry leaves distinct, and misses further points near the edges by about 3 meV. The crystal's lattice planes lie up to 10.2 Å apart, so each k-point near a band edge was put on a line of 12 across the zone, at right angles to those planes. As a check, the sums were repeated with lines of half as many, and with a Fourier series that is smoother from one line to the next, each time with other random shifts. That changes the given tables of Seebeck coefficients and conductivities by 5% or less, with a coefficient's size taken as at least 86 μV/K and at most 500. Any that it changes by over 5%, or doesn't give, is null, as is an axis's coefficient wherever its conductivity is. So is any mass or power factor that rests on one, or itself changes by over 10%, or whose best doping isn't settled.", "The undoped values hang on the gap, and the coefficient above all on the assumption that electrons and holes have the same relaxation time. At 900 K the two sets disagree even in its sign, so the bands alone don't settle it. At 600 K they hold only for a perfect crystal, since a real one's defects can outnumber so few carriers. At 300 K so few carriers cross the gap that they aren't given.", "The highest power factor is sought among the dopings of 10¹⁷ to 10²¹ per cm³ that give the coefficient the carriers' own sign, and leave the Fermi level within 0.5 eV of the gap. At 900 K it is still rising at one of those limits. At 900 K its coefficient is under 100 μV/K in size, so the carriers' own conduction of heat would leave a poor thermoelectric.", "The remaining notes are on the crystal's structure and ground state.", "At its size, the gap in r²SCAN is typically 20 to 40% too narrow, by our tests, and can be under half the real one."]}, "run_times": {"this_property": ["r²SCAN+SOC single point with band energies, 4 runs (12 atoms, 80 k-points): from 14 s (bands at 21 k-points) to 54 s (bands at 150 k-points) on 16 vCPUs (AMD EPYC), summing to 2.3 min.", "r²SCAN+SOC single point with band energies, 3 runs (12 atoms, 80 k-points): from 2.2 min (bands at 191 k-points) to 7.2 min (bands at 192 k-points) on 16 vCPUs (Intel Xeon), summing to 14 min.", "BoltzTraP2, band interpolation and Boltzmann transport, 3 runs (12 atoms, 10 bands): from 23 s to 40 s (both of those: 927 irreducible k-points) on 4 vCPUs (AMD EPYC), summing to 1.7 min.", "BoltzTraP2, band interpolation and search for valleys (12 atoms, 10 bands, 359 irreducible k-points): 7 s on 4 vCPUs (Intel Xeon).", "Together these used 4.6 vCPU-hours."]}}